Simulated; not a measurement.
{"formula": "Ag6MnCl12", "space_group": "R-3", "property": "Bader charges", "method": {"name": "r²SCAN+U+rVV10 (U = 1.7 eV on Mn), with Bader's analysis of the density", "program": "our DFT code", "known_error": "In our tests on over 100 crystals, our DFT code's and VASP's mean charges of an element differed by 0.01 e in the median, and by about 0.3 e at most, in perchlorates, where our DFT code's match a calculation with all the electrons."}, "notes": ["Sites are numbered by element in the order of the structure's list, and are given only where an element's atoms differ by 0.05 e or more.", "A Bader charge is not an oxidation state: in a salt it's usually smaller, and in an alloy it also counts how the atoms share the space.", "Our own script averages the atoms' charges, and gives any maximum of the density on a bond between two like atoms of a non-metal or metalloid to those atoms.", "Electrons between the atoms, as in an electride, count as an atom's unless the density has a maximum there.", "The remaining notes are on the crystal's structure and ground state.", "r²SCAN+U+rVV10 can choose the wrong magnetic order, or give one to a crystal that really has none."], "caution": "The crystal's structure or ground state is in some doubt; see the notes after the results.", "structure": {"cell": {"a": 11.263, "c": 11.739}, "sites": [["Ag", "18f", 0.0321, 0.2644, 0.6642], ["Mn", "3a", 0, 0, 0], ["Cl", "18f", 0.0093, 0.1971, 0.3806], ["Cl", "18f", 0.0014, 0.1777, 0.8811]], "relaxed_in": "r²SCAN+U+rVV10 (U = 1.7 eV on Mn)", "starting_structure": "a calculated one from the Alexandria database"}, "values": {"mean_charges_e": {"Ag": 0.78, "Mn": 1.54, "Cl": -0.52}, "charges_of_unlike_sites_e": {"Cl1": -0.47, "Cl2": -0.56}, "mean_basin_volumes_Å3": {"Ag": 18.2, "Mn": 10.0, "Cl": 25.9}}, "ground_state": {"method": "r²SCAN+U+rVV10", "program": "our DFT code", "energy_above_hull_meV_per_atom": 29, "magnetic_order": "ferromagnetic"}, "notes_on_the_results": {"notes": ["The remaining notes are on the crystal's structure and ground state.", "The crystal's relaxation moved far from the starting structure.", "The crystal's strongest bonds, judged by their lengths, formed layers before its relaxation, and now form a three-dimensional network.", "The crystal comes out as a metal with its U, which suits insulators: a U favours moments, and an order of charges or orbitals that would open a gap can be missed."]}, "run_times": {"this_property": ["Our DFT code, r²SCAN+U+rVV10 single point with Bader charges (19 atoms, 432 k-points, spin-polarised): 1.7 min on 16 vCPUs (Intel Xeon)."]}}